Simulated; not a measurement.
{"formula": "ZnSiAs2", "space_group": "I-42d", "property": "point defect", "of": {"defect": "interstitial Si"}, "method": {"name": "HSE06 supercell at one k-point, with the atoms held where r²SCAN left them after a search in PBEsol, and corrected for its size", "program": "VASP 6.6.1, with our DFT code for the band gap and the permittivities, and pydefect 0.10.1 for the correction", "known_error": "This sort of defect wasn't checked systematically, but donors' levels deeper than 0.1 eV were 0.3 eV from measured ones on average, and anion vacancies' 0.5 eV."}, "notes": ["The remaining notes are on the crystal's structure and ground state.", "The gap in r²SCAN is typically 20 to 30% too narrow, by our tests."], "caution": "Some of these results are doubtful; see the notes after them.", "structure": {"cell": {"a": 5.606, "c": 10.926}, "sites": [["Zn", "4a", 0, 0, 0], ["Si", "4b", 0, 0, 0.5], ["As", "8d", 0.2628, 0.25, 0.125]], "relaxed_in": "r²SCAN", "starting_structure": "a calculated one from the Materials Project"}, "values": {"host_band_gap_eV": 1.77, "stable_charges": [2, 0, -1, -2], "transition_levels": [{"charges": "+2/0", "above_valence_band_eV": 0.82, "below_conduction_band_eV": 0.95}, {"charges": "0/-1", "above_valence_band_eV": 1.54, "below_conduction_band_eV": 0.23}, {"charges": "-1/-2", "above_valence_band_eV": 1.6, "below_conduction_band_eV": 0.17}]}, "ground_state": {"method": "r²SCAN", "program": "our DFT code", "energy_above_hull_meV_per_atom": 0, "magnetic_order": "none"}, "notes_on_the_results": {"notes": ["Charges from +4 to −2 were calculated, in a supercell of 48 atoms whose images lie 10.4 Å apart. There, at one mean-value k-point, away from Γ, VASP relaxed 27 defect structures with PBEsol, and then, with r²SCAN, the best at each charge that the defect held. A relaxation stops, often at its first step in the second functional, once it is predicted to gain under 4 meV more in the first or 8 meV in the second, and that gain is counted. One that runs out of steps may have up to 50 meV left. The size correction (after Kumagai and Oba) uses a static permittivity of 12.6.", "VASP then ran HSE06 on five of the defect's structures and on the perfect cell, with the atoms held. Those are the states that were stable in r²SCAN or might become so, and the hybrid hasn't tested any other charge. The valence-band top is the perfect cell's highest level, moved by r²SCAN's step from its k-point to the true top, and the gap of 1.8 eV is HSE06's by our DFT code.", "As the Fermi level rises through the gap, the defect's charge goes from +2 to 0, then −1, then −2. (+2/0) lies 0.82 eV above the valence-band top and 0.95 eV below the conduction-band bottom. It takes more than one electron at once (negative U), and there the charge +1 lies 0.23 eV higher. (0/−1) lies 1.54 eV above the valence-band top and 0.23 eV below the conduction-band bottom. (−1/−2) lies 1.60 eV above the valence-band top and 0.17 eV below the conduction-band bottom.", "Counting from the valence-band top, the study from r²SCAN's energies, in the same gap, has (+2/0) at 0.71 eV; (0/−1) at 1.41 eV; (−1/−2) at 1.63 eV.", "At a charge of +2, it has 2 Zn at 2.50 Å, 5 As at 2.59 to 2.88 Å and 2 Si at 2.65 Å. At a charge of 0, it has 1 As at 2.24 Å, 2 Si at 2.30 to 2.33 Å and 1 Zn at 2.56 Å, and one As atom has moved 2.0 Å away from it. At a charge of −1, with one unpaired electron and 56% of the atoms' spin on one Si and two As, it has 2 Si at 2.29 Å, 1 As at 2.29 Å and 1 Zn at 2.48 Å, and one As atom has moved 1.9 Å away from it. At a charge of −2, it has 2 Si at 2.26 to 2.40 Å, 1 As at 2.30 Å and 2 Zn at 2.75 Å, and one Si atom has moved 1.1 Å towards it.", "That near the conduction-band bottom, and at so high a charge, (−1/−2) may not lie in the gap at all, given the error of the correction for the cell's size.", "Each charge's spin was chosen in PBEsol, at a k-point that splits degenerate levels, so a higher one may be the true one. Only its likeliest places were calculated, so a lower one may have been missed. At a charge of 0 it has pushed one As so far that it may have taken that atom's site, and left that atom as the interstitial. The two may then cost less apart. Only the nearest neighbours are listed, so longer bonds may be left out.", "The charge −1 is stable by only 0.03 eV, which is within this method's error, so it may not be stable at all."]}, "run_times": {"this_property": ["Our DFT code, r²SCAN single point (8 atoms, 75 k-points): 4 s on 4 vCPUs (AMD EPYC).", "Our DFT code, HSE06 single point with band energies (8 atoms, 5×5×5 k-mesh, bands at 3 k-points): 44 s on 16 vCPUs (AMD EPYC).", "Our DFT code, r²SCAN single point with band energies (8 atoms, 5×5×5 k-mesh, bands at 4 k-points): 4 s on 4 vCPUs (AMD EPYC).", "Our DFT code, r²SCAN DFPT Γ-point phonons, permittivity and Born charges with their ground state (8 atoms, 147 k-points, 9×9×9 k-mesh for the density and further k-points of its own for the field's response): 49 s on 16 vCPUs (AMD EPYC).", "pydefect, finite-size charge corrections, 31 runs: 1 to 3 s each on 4 vCPUs (AMD EPYC), summing to 63 s.", "Its runs, timed or not, include those on the perfect crystal, and the semilocal search for the defect's structures."]}}